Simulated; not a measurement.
{"formula": "La5NiGa2", "space_group": "Pbam", "property": "orbital make-up of the electronic states", "method": {"name": "r²SCAN, with Löwdin's projections of the states", "program": "our DFT code", "known_error": "In our tests on 61 crystals, our DFT code and VASP agreed within 0.05 eV on a centre and 1 point on a share nine times in ten, but another choice of orbitals often changes a share by 10 to 60% of itself, and typically moves a centre by 0.1 eV, or by 0.3 for an early metal's d and 0.7 for a metal's p."}, "notes": ["Our DFT code projects the states on free atoms' orbitals, made orthogonal by Löwdin's method, and our own script averages over energy, so counts and shares are approximate.", "A shell's centre is the mean energy of the middle 80% of its filled states, over all its element's atoms, and its marks are the means around their 10% and 90% points. Its count includes its share of the bonds, so a formally empty shell has one too.", "Energies are from the Fermi level, and states are counted down to −12 eV, or −17 for La 5d, Ga 4s and Ga 4p. A shell may have gaps between its marks, so its centre is a mean and needn't be a level. Weight in a distant band can pull a mark far out, and the centre too.", "Densities of states are of both spins, and are converged to about 5%, except beside narrow peaks and in dips. Those at the Fermi level are averaged over about 0.1 eV, so beside a steep edge they take in its tail.", "The rest of the states lies in shells that aren't named, such as most elements' outer s, or in no orbital, as between the atoms. Most metals' empty p shells aren't projected on, so their neighbours' counts and shares take in part of that weight.", "The d shell of La is wide enough to take in part of the neighbours' states, so its weight in the filled states and at the Fermi level can be too high.", "The f shell of La is empty in the free atom, so its count is mixed in from other states, and its weight in the filled states and at the Fermi level depends much on the projection."], "structure": {"cell": {"a": 7.858, "b": 12.279, "c": 4.815}, "sites": [["La", "2a", 0, 0, 0], ["La", "4g", 0.1366, 0.2979, 0], ["La", "4h", 0.1809, 0.5801, 0.5], ["Ni", "2c", 0, 0.5, 0], ["Ga", "4h", 0.0814, 0.8366, 0.5]], "relaxed_in": "r²SCAN", "starting_structure": "a calculated one from the Alexandria database"}, "values": {"filled_shells": {"La 5d": {"electrons_per_atom": 2.2, "centre_eV": -1.37, "lower_mark_eV": -4.1, "upper_mark_eV": -0.2}, "La 4f": {"electrons_per_atom": 0.1, "centre_eV": -1.07, "lower_mark_eV": -3.0, "upper_mark_eV": -0.1}, "Ni 3d": {"electrons_per_atom": 8.8, "centre_eV": -2.32, "lower_mark_eV": -2.6, "upper_mark_eV": -1.8}, "Ga 4s": {"electrons_per_atom": 1.2, "centre_eV": -5.65, "lower_mark_eV": -6.1, "upper_mark_eV": -4.8}, "Ga 4p": {"electrons_per_atom": 2.2, "centre_eV": -1.05, "lower_mark_eV": -2.1, "upper_mark_eV": -0.2}}, "states_at_the_fermi_level_per_eV_per_atom": 0.94, "mean_states_per_eV_per_atom_in_ranges_from_the_fermi_level": {"−1.5 to 0 eV": 0.94, "−0.3 to 0 eV": 1.0, "0 to 0.3 eV": 0.98, "0 to 1.5 eV": 1.16}, "shares_at_the_fermi_level_percent": {"La 5d": 61, "Ga 4p": 18, "La 4f": 7, "Ni 3d": 4, "Ga 4s": 1, "the rest": 9}, "states_at_the_fermi_level_per_eV_per_atom_of_its_element": {"La 5d": 0.92, "La 4f": 0.1, "Ni 3d": 0.29, "Ga 4s": 0.024, "Ga 4p": 0.68}}, "ground_state": {"method": "r²SCAN", "program": "our DFT code", "energy_above_hull_meV_per_atom": 25, "magnetic_order": "none"}, "notes_on_the_results": {"notes": ["Within 1.5 eV of the Fermi level the density of states, per eV and atom and averaged over about 0.1 eV, is highest (1.45) at +0.55 eV. Within 1.5 eV of the Fermi level it is lowest (0.60) at −1.45 eV."]}, "run_times": {"this_property": ["Our DFT code, r²SCAN single point with density of states (16 atoms, 120 k-points, 756-point k-mesh for the density of states): 1.8 min on 16 vCPUs (AMD EPYC)."]}}